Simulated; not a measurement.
{"formula": "Ba3FeSbO7", "space_group": "I4mm", "property": "magnetic ground state among collinear orders", "method": {"name": "r²SCAN+U (U = 2.5 eV on Fe)", "program": "dft", "known_error": "On oxides and halides with a U in our tests, it told rightly whether a magnet has a net moment or is an antiferromagnet in 158 of 184, missed measured ordered moments by 0.3 μB on average, and gave an order to 10 of 11 that really have none. Its competing phases and elements may have used one too. Put on one zero, their energies agreed within 0.13 meV per atom in nine of ten, but about one magnetic run in fifty ended in another state."}, "notes": ["The moments are spins alone, and a site's is that within a sphere whose radius is about 0.4 of its atom's shortest bond.", "A label such as O1 counts that element's sites, in the structure's order.", "The values with spin–orbit coupling rest on a further run, with no atom moved and the spins started along c. All the others leave it out.", "In our tests on oxides, the gap in r²SCAN with a U missed measured ones by 0.5 eV on average, and was about as often too wide as too narrow."], "caution": "Some of these results are doubtful; see the notes after them.", "structure": {"cell": {"a": 4.035, "c": 22.275}, "sites": [["Ba", "2a", 0, 0, 0], ["Ba", "2a", 0, 0, 0.1688], ["Ba", "2a", 0, 0, 0.37], ["Fe", "2a", 0, 0, 0.574], ["Sb", "2a", 0, 0, 0.777], ["O", "2a", 0, 0, 0.486], ["O", "2a", 0, 0, 0.6914], ["O", "2a", 0, 0, 0.8661], ["O", "4b", 0, 0.5, 0.0839], ["O", "4b", 0, 0.5, 0.2811]], "relaxed_in": "r²SCAN+U (U = 2.5 eV on Fe)", "starting_structure": "a calculated one, made by putting other elements into a structure from the Materials Project or the Crystallography Open Database and relaxing it with the learned potential PET-OMat"}, "values": {"magnetic_order": "antiferromagnetic", "kind_of_order_is_decided_in_this_method": true, "net_moment_μB_per_formula_unit": 0.0, "site_moments_μB": {"Fe": [3.84, -3.84], "O1": [0.17, -0.17]}, "with_spin_orbit": {"sizes_of_spin_moments_μB": {"Fe": 3.84, "O": {"from": 0.0, "to": 0.17}}}, "without_it_on_the_same_k_points": {"sizes_of_spin_moments_μB": {"Fe": 3.84, "O": {"from": 0.0, "to": 0.17}}}, "list_of_orders": [{"order": "the ground state's order (spins opposed in all of the Fe–Fe pairs at 4.04 Å and half at 11.49 Å)", "energy_meV_per_magnetic_atom": -169}, {"order": "spins opposed in half of the Fe–Fe pairs at 4.04 Å and half at 11.49 Å", "energy_meV_per_magnetic_atom": -92}, {"order": "parallel spins", "energy_meV_per_magnetic_atom": 0}, {"order": "spins opposed in none of the Fe–Fe pairs at 4.04 Å and all at 11.49 Å", "energy_meV_per_magnetic_atom": 0.0}]}, "ground_state": {"method": "r²SCAN+U", "program": "dft", "energy_above_hull_meV_per_atom": 2}, "notes_on_the_results": {"notes": ["By their coarse meshes of k-points, the list's energies can be several meV off.", "Spins are opposed in all of the Fe–Fe pairs at 4.03 Å and in none at 5.71 Å. The spins form alternating (110) layers, 2.9 Å apart. The pairs that O bridges at over 140° are Fe–O–Fe at 4.03 Å (168°), all opposed.", "This is the lowest state found from five collinear starts. The list's distances and energies, per Fe, are from rougher runs with fewer k-points, on the structure relaxed from parallel spins. With the two compared states relaxed and with the full k-points, this state lies 170 meV per Fe below parallel spins. The list leaves out the state without moments, which lies at +2793."]}}